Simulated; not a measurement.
{"formula": "K6Yb3P5S20", "space_group": "C2/c", "property": "a calculation that gave no result", "of": "the gap in a hybrid made for molecules, with unscreened exchange at long range", "method": {"name": "a long-range corrected hybrid, starting from the crystal as relaxed in r²SCAN+rVV10", "program": "The DFT code for the ground state", "settings": {"hybrid": "CAM-B3LYP"}, "in_general": "CAM-B3LYP (Yanai et al., 2004) and LC-ωPBE (Vydrov and Scuseria, 2006) lack a crystal's screening. Spin–orbit coupling and zero-point motion are left out. Allowing for those, in our tests CAM-B3LYP's gaps were 1 to 3 eV too wide in semiconductors and main-group oxides, and LC-ωPBE's 4 to 5, reaching 5 and 7 with partly filled d shells. CAM-B3LYP was within about 1 eV in alkali halides and alkaline-earth fluorides. The DFT code gives the levels and the moments. Our own scripts find the band edges, taking levels between the k-mesh's points from a like hybrid of shorter range."}, "notes": ["Its times may leave out other runs that it had begun."], "structure": {"cell": {"a": 26.977, "b": 12.537, "c": 25.183, "beta": 118.15}, "sites": [["K", "8f", 0.03, 0.1791, 0.0207], ["K", "8f", 0.0701, 0.2126, 0.2276], ["K", "8f", 0.0722, 0.1989, 0.7312], ["K", "8f", 0.1665, 0.3268, 0.5779], ["K", "8f", 0.1778, 0.4066, 0.3623], ["K", "8f", 0.2152, 0.2949, 0.0743], ["Yb", "8f", 0.0138, 0.486, 0.877], ["Yb", "8f", 0.1286, 0.0084, 0.442], ["Yb", "8f", 0.2334, 0.0387, 0.2454], ["P", "8f", 0.0692, 0.2647, 0.4103], ["P", "8f", 0.0856, 0.2607, 0.9074], ["P", "8f", 0.1263, 0.4505, 0.6915], ["P", "8f", 0.169, -0.0039, 0.5977], ["P", "8f", 0.1808, 0.0311, 0.3414], ["S", "8f", 0.0247, 0.1262, 0.3909], ["S", "8f", 0.0364, 0.1318, 0.8993], ["S", "8f", 0.0453, 0.3602, 0.4612], ["S", "8f", 0.0511, 0.3498, 0.3333], ["S", "8f", 0.0541, 0.3441, 0.8277], ["S", "8f", 0.0684, 0.3597, 0.6229], ["S", "8f", 0.0816, 0.4576, 0.2212], ["S", "8f", 0.0866, 0.3658, 0.9709], ["S", "8f", 0.0945, 0.0485, 0.5313], ["S", "8f", 0.0983, 0.0292, 0.3208], ["S", "8f", 0.1524, 0.2294, 0.4531], ["S", "8f", 0.1627, 0.2023, 0.9309], ["S", "8f", 0.1592, 0.1351, 0.1413], ["S", "8f", 0.1719, 0.4591, 0.163], ["S", "8f", 0.1822, 0.3602, 0.7616], ["S", "8f", 0.1937, 0.0968, 0.7986], ["S", "8f", 0.2007, 0.1679, 0.309], ["S", "8f", 0.2099, 0.1115, 0.661], ["S", "8f", 0.2153, 0.0422, 0.0555], ["S", "8f", 0.2303, 0.0258, 0.4321]], "relaxed_in": "r²SCAN+rVV10", "starting_structure": "a measured one from the Crystallography Open Database"}, "notes_on_the_results": {"notes": ["For this cell, the quick way to the hybrid's levels needs more memory than its run had here, and the other way might outlast the hours that it's given."]}, "run_times": {"this_calculation": ["The DFT code, check of an input that wasn't run, unfinished: 21 s on 32 vCPUs (AMD EPYC)."]}}